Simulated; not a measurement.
{"formula": "Mn2O3", "space_group": "Pbca", "property": "a calculation that gave no result", "of": "relaxed structure and ground state", "method": {"name": "LAK", "program": "VASP 6.6.1", "in_general": "The crystal is relaxed with density functional theory in VASP, a plane-wave PAW code, using LAK, a meta-GGA functional, with spin. DFT starts from a learned potential's guess (PET-MAD or PET-OMat) where that lies near the starting structure, and from the starting structure too where the guess goes far. A few collinear magnetic orders are tried wherever a moment survives, and the relaxation keeps the starting symmetry unless such an order lowers it. All this is at 0 K, for perfectly ordered crystals, without zero-point energy, spin–orbit coupling, a Hubbard U or long-range dispersion forces. VASP gives the energies, forces and stresses, and our own optimiser moves the atoms and the cell, with the stress corrected for the finite cutoff."}, "notes": ["Its times may leave out other runs that it had begun."], "structure": {"relaxed_in": null, "starting_structure": "a measured one from the Crystallography Open Database", "before_relaxation": {"space_group": "Pbca", "cell": {"a": 9.405, "b": 9.423, "c": 9.416}, "sites": [["Mn", "4a", 0, 0, 0], ["Mn", "4b", 0, 0, 0.5], ["Mn", "8c", 0.0059, 0.2475, 0.2152], ["Mn", "8c", 0.2147, 0.0013, 0.753], ["Mn", "8c", 0.2456, 0.7149, 0.0046], ["O", "8c", 0.0805, 0.6276, 0.1492], ["O", "8c", 0.0851, 0.1299, 0.8557], ["O", "8c", 0.1241, 0.6469, 0.4196], ["O", "8c", 0.1343, 0.1471, 0.5869], ["O", "8c", 0.1443, 0.5824, 0.8745], ["O", "8c", 0.1503, 0.0847, 0.133]]}}, "notes_on_the_results": {"notes": ["It was stopped before it finished."]}, "run_times": {"this_calculation": ["The learned potential PET-OMat, first guess at the structure, which DFT may not use (80 atoms): 12 s on 4 vCPUs (Intel Xeon).", "VASP, LAK single point, 11 runs (80 atoms, spin-polarised, light settings): from 50 min (8 k-points) to 2.5 h (3×3×3 k-mesh) on 16 vCPUs, summing to 18 h.", "VASP, LAK single point, 4 runs (80 atoms, 36 k-points, spin-polarised): 69 min to 2.1 h each on 32 vCPUs, summing to 6.2 h.", "The learned potential PET-OMat, finite-difference Hessian to precondition DFT's relaxation, 6 runs (80 atoms): 18 to 26 s each on 4 vCPUs, summing to 2.1 min.", "VASP, LAK relaxation, 6 runs (80 atoms, spin-polarised): from 3.9 h (54 k-points, 3 steps) to 6.3 h (36 k-points, 5 steps) on 32 vCPUs (AMD EPYC), summing to 29 h.", "VASP, LAK single point with band energies, unfinished (80 atoms, 36 k-points, spin-polarised): 10 h on 32 vCPUs (Intel Xeon).", "Together these used 1730 vCPU-hours."]}}